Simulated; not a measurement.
{"material": "amorphous La₀.₇Ti₀.₃O₁.₄₁N₀.₁₆ on GaN", "family": "amorphous insulators on GaN and silicon carbide", "design": {"channel": "GaN", "host": "La", "guest": "Ti", "share": 0.3, "nitrogen": 0.1}, "what": "one periodic stack of amorphous La₀.₇Ti₀.₃O₁.₄₁N₀.₁₆ and GaN(0001), with two interfaces", "formula": "Ga120La27Ti12H18N127O63", "method": "Quenched from the melt with the learned potential PET-MAD, and partly relaxed in r²SCAN with the channel's inner planes held. The barriers use this stack's line-up, HSE06 edges for the channel, and dielectric-dependent PBE0 edges for the vibrating glass. The channel is two mirrored halves, whose backs are capped with hydrogen and face each other across a gap.", "check_against_measurements": {"summary": "Barriers for holes were compared with 18 photoemission values from three groups, mostly of simple oxides on GaN. A change of insulator within one group's values was 0.63 eV off, against 1.03 eV for predicting no change, but among the metal oxides alone it was hardly better than predicting no change. Barriers for electrons failed the same check (1.6 eV off, no better than no change), and oxynitrides, the interface's own dipole and the other properties are unchecked.", "properties": {"barrier for holes": {"bar": "missed, with an error in a change of 0.63 eV, where 0.5 was allowed and predicting no change gives 1.03", "least_change_taken_as_resolved": "0.65 eV"}}, "failed": {"barrier for electrons": "an error in a change of 1.63 eV, against a bar of 0.50 and 1.60 for predicting no change"}}, "known_limit": "Against 12 measured cases on GaN and SiC, ten of this method's conduction edges were within about 0.8 eV, as often high as low. MgO's was about 3 eV too low, and that of an oxide of Al and Ti 1.5 eV too high. So a change in the barrier for electrons between insulators was no better than predicting none.", "caveats": ["By our own rule, a cell is partly crystallised if its cations' strongest Bragg peak is over half a perfect crystal's. Glassy ones have 0.15 to 0.4 of it, and some lie between.", "The hybrid's gaps of these glasses can miss those of real films by about 2 eV either way. Silica's is 9.9 eV against a measured 8.9 (Afanas'ev and Stesmans, 2000), and MgO's barriers on GaN are 2.3 eV for holes and 0.1 for electrons, against a measured 1.2 and 2.8 (Supardan and colleagues, 2019)."], "against_photoemission": "This very pair wasn't compared. In the check's La₂O₃ on GaN, the barrier for holes is 0.97 eV below one group's measured value. Nitrogen moves the valence edge, and this design may miss by another amount.", "quench_ps": 13.8, "partly_crystallised": false, "strongest_bragg_peak_of_the_cations": 0.272, "barriers_ev": {"electrons": 1.792, "holes": -0.116}, "r2scan_gap_at_one_k_point_ev": 1.709, "largest_force_left_ev_angstrom": 0.154, "structure_from_learned_potential": {"lattice_angstrom": [[9.567, 5.524, 0.0], [-9.567, 5.524, 0.0], [0.0, 0.0, 47.121]], "sites_fractional": [["Ga", 0.0036, 0.4984, 0.5955], ["Ga", 0.1651, 0.8291, 0.5945], ["Ga", 0.9971, 0.9951, 0.5986], ["Ga", 0.1667, 0.3285, 0.5938], ["Ga", 0.3336, 0.6634, 0.5919], ["Ga", 0.3328, 0.1679, 0.5943], ["Ga", 0.5053, 0.4992, 0.5959], ["Ga", 0.6693, 0.8339, 0.5964], ["Ga", 0.4989, 0.9984, 0.5852], ["Ga", 0.6598, 0.3243, 0.5965], ["Ga", 0.8364, 0.6598, 0.5963], ["Ga", 0.8384, 0.1668, 0.597], ["N", 0.1679, 0.6662, 0.5808], ["N", 0.3316, 0.9991, 0.5808], ["N", 0.1633, 0.1607, 0.5815], ["N", 0.3368, 0.4963, 0.5812], ["N", 0.5018, 0.8318, 0.5808], ["N", 0.4999, 0.3321, 0.5817], ["N", 0.6699, 0.6664, 0.5829], ["N", 0.8351, 0.9996, 0.5825], ["N", 0.6693, 0.1639, 0.5815], ["N", 0.8304, 0.4902, 0.5824], ["N", 0.9987, 0.8296, 0.5822], ["N", 0.0015, 0.3315, 0.5817], ["Ga", 0.1659, 0.6664, 0.5396], ["Ga", 0.3305, 0.9999, 0.5388], ["Ga", 0.165, 0.1651, 0.5403], ["Ga", 0.3339, 0.4983, 0.5398], ["Ga", 0.5011, 0.8311, 0.5387], ["Ga", 0.5004, 0.3337, 0.5402], ["Ga", 0.6675, 0.6666, 0.5409], ["Ga", 0.8345, 0.0003, 0.5411], ["Ga", 0.6704, 0.1697, 0.5394], ["Ga", 0.8331, 0.4992, 0.5408], ["Ga", 0.9989, 0.8333, 0.5408], ["Ga", 0.0001, 0.3332, 0.5403], ["N", 0.0, 0.5, 0.5267], ["N", 0.1667, 0.8333, 0.5267], ["N", 0.0, 0.0, 0.5267], ["N", 0.1667, 0.3333, 0.5267], ["N", 0.3333, 0.6667, 0.5267], ["N", 0.3333, 0.1667, 0.5267], ["N", 0.5, 0.5, 0.5267], ["N", 0.6667, 0.8333, 0.5267], ["N", 0.5, 0.0, 0.5267], ["N", 0.6667, 0.3333, 0.5267], ["N", 0.8333, 0.6667, 0.5267], ["N", 0.8333, 0.1667, 0.5267], ["Ga", 0.0, 0.5, 0.4852], ["Ga", 0.1667, 0.8333, 0.4852], ["Ga", 0.0, 0.0, 0.4852], ["Ga", 0.1667, 0.3333, 0.4852], ["Ga", 0.3333, 0.6667, 0.4852], ["Ga", 0.3333, 0.1667, 0.4852], ["Ga", 0.5, 0.5, 0.4852], ["Ga", 0.6667, 0.8333, 0.4852], ["Ga", 0.5, 0.0, 0.4852], ["Ga", 0.6667, 0.3333, 0.4852], ["Ga", 0.8333, 0.6667, 0.4852], ["Ga", 0.8333, 0.1667, 0.4852], ["N", 0.1667, 0.6667, 0.4716], ["N", 0.3333, 1.0, 0.4716], ["N", 0.1667, 0.1667, 0.4716], ["N", 0.3333, 0.5, 0.4716], ["N", 0.5, 0.8333, 0.4716], ["N", 0.5, 0.3333, 0.4716], ["N", 0.6667, 0.6667, 0.4716], ["N", 0.8333, 1.0, 0.4716], ["N", 0.6667, 0.1667, 0.4716], ["N", 0.8333, 0.5, 0.4716], ["N", 0.0, 0.8333, 0.4716], ["N", 1.0, 0.3333, 0.4716], ["Ga", 0.1667, 0.6667, 0.4301], ["Ga", 0.3333, 1.0, 0.4301], ["Ga", 0.1667, 0.1667, 0.4301], ["Ga", 0.3333, 0.5, 0.4301], ["Ga", 0.5, 0.8333, 0.4301], ["Ga", 0.5, 0.3333, 0.4301], ["Ga", 0.6667, 0.6667, 0.4301], ["Ga", 0.8333, 1.0, 0.4301], ["Ga", 0.6667, 0.1667, 0.4301], ["Ga", 0.8333, 0.5, 0.4301], ["Ga", 0.0, 0.8333, 0.4301], ["Ga", 1.0, 0.3333, 0.4301], ["N", 0.0, 0.5, 0.4165], ["N", 0.1667, 0.8333, 0.4165], ["N", 0.0, 0.0, 0.4165], ["N", 0.1667, 0.3333, 0.4165], ["N", 0.3333, 0.6667, 0.4165], ["N", 0.3333, 0.1667, 0.4165], ["N", 0.5, 0.5, 0.4165], ["N", 0.6667, 0.8333, 0.4165], ["N", 0.5, 0.0, 0.4165], ["N", 0.6667, 0.3333, 0.4165], ["N", 0.8333, 0.6667, 0.4165], ["N", 0.8333, 0.1667, 0.4165], ["Ga", 0.0, 0.5, 0.375], ["Ga", 0.1667, 0.8333, 0.375], ["Ga", 0.0, 0.0, 0.375], ["Ga", 0.1667, 0.3333, 0.375], ["Ga", 0.3333, 0.6667, 0.375], ["Ga", 0.3333, 0.1667, 0.375], ["Ga", 0.5, 0.5, 0.375], ["Ga", 0.6667, 0.8333, 0.375], ["Ga", 0.5, 0.0, 0.375], ["Ga", 0.6667, 0.3333, 0.375], ["Ga", 0.8333, 0.6667, 0.375], ["Ga", 0.8333, 0.1667, 0.375], ["N", 0.1667, 0.6667, 0.3614], ["N", 0.3333, 1.0, 0.3614], ["N", 0.1667, 0.1667, 0.3614], ["N", 0.3333, 0.5, 0.3614], ["N", 0.5, 0.8333, 0.3614], ["N", 0.5, 0.3333, 0.3614], ["N", 0.6667, 0.6667, 0.3614], ["N", 0.8333, 1.0, 0.3614], ["N", 0.6667, 0.1667, 0.3614], ["N", 0.8333, 0.5, 0.3614], ["N", 0.0, 0.8333, 0.3614], ["N", 1.0, 0.3333, 0.3614], ["H", 0.3333, 1.0, 0.3397], ["H", 0.1667, 0.1667, 0.3397], ["H", 0.3333, 0.5, 0.3397], ["H", 0.5, 0.8333, 0.3397], ["H", 0.6667, 0.6667, 0.3397], ["H", 0.6667, 0.1667, 0.3397], ["H", 0.8333, 0.5, 0.3397], ["H", 0.0, 0.8333, 0.3397], ["H", 1.0, 0.3333, 0.3397], ["Ga", 0.0027, 0.499, 0.0013], ["Ga", 0.1634, 0.8286, 0.0018], ["Ga", 0.0001, 0.9976, 0.9988], ["Ga", 0.1692, 0.332, 0.0028], ["Ga", 0.3343, 0.6624, 0.9992], ["Ga", 0.3341, 0.1658, 0.0081], ["Ga", 0.5074, 0.4994, 0.0011], ["Ga", 0.6613, 0.8316, 0.9991], ["Ga", 0.5019, 0.0001, 0.9992], ["Ga", 0.6722, 0.3354, 1.0], ["Ga", 0.8342, 0.667, 0.9994], ["Ga", 0.8393, 0.1654, 0.9983], ["N", 0.1699, 0.6652, 0.0142], ["N", 0.333, 0.9974, 0.0136], ["N", 0.1656, 0.162, 0.0149], ["N", 0.3387, 0.4977, 0.0138], ["N", 0.4968, 0.8327, 0.0136], ["N", 0.5034, 0.3304, 0.0145], ["N", 0.6695, 0.6687, 0.0135], ["N", 0.8331, 0.9978, 0.0126], ["N", 0.672, 0.167, 0.0122], ["N", 0.8359, 0.5018, 0.0139], ["N", 0.998, 0.8328, 0.0138], ["N", 0.0008, 0.3315, 0.0138], ["Ga", 0.1676, 0.6661, 0.0554], ["Ga", 0.3337, 0.9977, 0.056], ["Ga", 0.1645, 0.1654, 0.0565], ["Ga", 0.3346, 0.5007, 0.0553], ["Ga", 0.4997, 0.8329, 0.0548], ["Ga", 0.5023, 0.3349, 0.0564], ["Ga", 0.668, 0.6681, 0.055], ["Ga", 0.833, 0.9997, 0.0544], ["Ga", 0.668, 0.1666, 0.0544], ["Ga", 0.834, 0.501, 0.0552], ["Ga", 0.999, 0.8333, 0.0552], ["Ga", 0.999, 0.3327, 0.0554], ["N", 0.0, 0.5, 0.0687], ["N", 0.1667, 0.8333, 0.0687], ["N", 0.0, 0.0, 0.0687], ["N", 0.1667, 0.3333, 0.0687], ["N", 0.3333, 0.6667, 0.0687], ["N", 0.3333, 0.1667, 0.0687], ["N", 0.5, 0.5, 0.0687], ["N", 0.6667, 0.8333, 0.0687], ["N", 0.5, 0.0, 0.0687], ["N", 0.6667, 0.3333, 0.0687], ["N", 0.8333, 0.6667, 0.0687], ["N", 0.8333, 0.1667, 0.0687], ["Ga", 0.0, 0.5, 0.1102], ["Ga", 0.1667, 0.8333, 0.1102], ["Ga", 0.0, 0.0, 0.1102], ["Ga", 0.1667, 0.3333, 0.1102], ["Ga", 0.3333, 0.6667, 0.1102], ["Ga", 0.3333, 0.1667, 0.1102], ["Ga", 0.5, 0.5, 0.1102], ["Ga", 0.6667, 0.8333, 0.1102], ["Ga", 0.5, 0.0, 0.1102], ["Ga", 0.6667, 0.3333, 0.1102], ["Ga", 0.8333, 0.6667, 0.1102], ["Ga", 0.8333, 0.1667, 0.1102], ["N", 0.1667, 0.6667, 0.1238], ["N", 0.3333, 1.0, 0.1238], ["N", 0.1667, 0.1667, 0.1238], ["N", 0.3333, 0.5, 0.1238], ["N", 0.5, 0.8333, 0.1238], ["N", 0.5, 0.3333, 0.1238], ["N", 0.6667, 0.6667, 0.1238], ["N", 0.8333, 1.0, 0.1238], ["N", 0.6667, 0.1667, 0.1238], ["N", 0.8333, 0.5, 0.1238], ["N", 0.0, 0.8333, 0.1238], ["N", 1.0, 0.3333, 0.1238], ["Ga", 0.1667, 0.6667, 0.1654], ["Ga", 0.3333, 1.0, 0.1654], ["Ga", 0.1667, 0.1667, 0.1654], ["Ga", 0.3333, 0.5, 0.1654], ["Ga", 0.5, 0.8333, 0.1654], ["Ga", 0.5, 0.3333, 0.1654], ["Ga", 0.6667, 0.6667, 0.1654], ["Ga", 0.8333, 1.0, 0.1654], ["Ga", 0.6667, 0.1667, 0.1654], ["Ga", 0.8333, 0.5, 0.1654], ["Ga", 0.0, 0.8333, 0.1654], ["Ga", 1.0, 0.3333, 0.1654], ["N", 0.0, 0.5, 0.1789], ["N", 0.1667, 0.8333, 0.1789], ["N", 0.0, 0.0, 0.1789], ["N", 0.1667, 0.3333, 0.1789], ["N", 0.3333, 0.6667, 0.1789], ["N", 0.3333, 0.1667, 0.1789], ["N", 0.5, 0.5, 0.1789], ["N", 0.6667, 0.8333, 0.1789], ["N", 0.5, 0.0, 0.1789], ["N", 0.6667, 0.3333, 0.1789], ["N", 0.8333, 0.6667, 0.1789], ["N", 0.8333, 0.1667, 0.1789], ["Ga", 0.0, 0.5, 0.2205], ["Ga", 0.1667, 0.8333, 0.2205], ["Ga", 0.0, 0.0, 0.2205], ["Ga", 0.1667, 0.3333, 0.2205], ["Ga", 0.3333, 0.6667, 0.2205], ["Ga", 0.3333, 0.1667, 0.2205], ["Ga", 0.5, 0.5, 0.2205], ["Ga", 0.6667, 0.8333, 0.2205], ["Ga", 0.5, 0.0, 0.2205], ["Ga", 0.6667, 0.3333, 0.2205], ["Ga", 0.8333, 0.6667, 0.2205], ["Ga", 0.8333, 0.1667, 0.2205], ["N", 0.1667, 0.6667, 0.2341], ["N", 0.3333, 1.0, 0.2341], ["N", 0.1667, 0.1667, 0.2341], ["N", 0.3333, 0.5, 0.2341], ["N", 0.5, 0.8333, 0.2341], ["N", 0.5, 0.3333, 0.2341], ["N", 0.6667, 0.6667, 0.2341], ["N", 0.8333, 1.0, 0.2341], ["N", 0.6667, 0.1667, 0.2341], ["N", 0.8333, 0.5, 0.2341], ["N", 0.0, 0.8333, 0.2341], ["N", 1.0, 0.3333, 0.2341], ["H", 0.3333, 1.0, 0.2557], ["H", 0.1667, 0.1667, 0.2557], ["H", 0.3333, 0.5, 0.2557], ["H", 0.5, 0.8333, 0.2557], ["H", 0.6667, 0.6667, 0.2557], ["H", 0.6667, 0.1667, 0.2557], ["H", 0.8333, 0.5, 0.2557], ["H", 0.0, 0.8333, 0.2557], ["H", 1.0, 0.3333, 0.2557], ["Ti", 0.3373, 0.4995, 0.6463], ["La", 0.1413, 0.5335, 0.8818], ["O", 0.0022, 0.6583, 0.8649], ["O", 0.4945, 0.0155, 0.9606], ["O", 0.8818, 0.2349, 0.77], ["O", 0.8363, 0.1784, 0.6359], ["La", 0.0096, 0.1944, 0.6693], ["O", 0.337, 0.0446, 0.8014], ["O", 0.1638, 0.7149, 0.9157], ["N", 0.1098, 0.323, 0.9103], ["La", 0.6737, 0.4177, 0.8131], ["O", 0.6244, 0.2804, 0.6346], ["N", 0.0076, 0.9934, 0.6388], ["La", 0.4404, 0.7883, 0.7265], ["O", 0.6611, 0.9771, 0.9097], ["Ti", 0.684, 0.5038, 0.9377], ["O", 0.602, 0.1903, 0.6924], ["O", 0.7673, 0.012, 0.6922], ["O", 0.3583, 0.3503, 0.8714], ["La", 0.0766, 0.4715, 0.7403], ["Ti", 0.1707, 0.998, 0.6485], ["O", 0.8674, 0.3723, 0.8647], ["Ti", 0.0043, 0.8596, 0.7833], ["La", 0.9764, 0.8626, 0.8615], ["La", 0.4674, 0.2793, 0.6743], ["N", 0.3098, 0.2257, 0.9184], ["O", 0.0391, 0.2186, 0.7242], ["La", 0.7776, 0.2017, 0.7214], ["O", 0.8189, 0.0766, 0.8173], ["O", 0.3811, 0.6308, 0.8963], ["O", 0.367, 0.9434, 0.7393], ["O", 0.8677, 0.1731, 0.9577], ["O", 0.4239, 0.8457, 0.6804], ["Ti", 0.8373, 0.5097, 0.8766], ["N", 0.6245, 0.1798, 0.7974], ["O", 0.3154, 0.6286, 0.7638], ["O", 0.5986, 0.4096, 0.7674], ["O", 0.8392, 0.6617, 0.9589], ["La", 0.2725, 0.1979, 0.8275], ["O", 0.4358, 0.07, 0.9059], ["O", 0.8924, 0.782, 0.7061], ["O", 0.4875, 0.4632, 0.8159], ["O", 0.1379, 0.818, 0.9631], ["La", 0.2047, 0.9967, 0.926], ["La", 0.2012, 0.6808, 0.6646], ["O", 0.0476, 0.509, 0.7884], ["La", 0.6695, 0.183, 0.931], ["O", 0.1873, 0.2977, 0.7847], ["La", 0.7148, 0.0127, 0.8615], ["La", 0.7523, 0.5635, 0.7326], ["O", 0.0145, 0.5122, 0.9621], ["O", 0.5939, 0.682, 0.7337], ["O", 0.3246, 0.1544, 0.6334], ["Ti", 0.7309, 0.0971, 0.7867], ["Ti", 0.0292, 0.1892, 0.9408], ["O", 0.2099, 0.5452, 0.8365], ["La", 0.5271, 0.5846, 0.8625], ["La", 0.4239, 0.8211, 0.9294], ["N", 0.3307, 0.2647, 0.7385], ["La", 0.6126, 0.0099, 0.657], ["O", 0.089, 0.2123, 0.8516], ["La", 0.8108, 0.8997, 0.7358], ["La", 0.2308, 0.7069, 0.8011], ["O", 0.6863, 0.3553, 0.9611], ["La", 0.4331, 0.4902, 0.7681], ["Ti", 0.1499, 0.193, 0.75], ["O", 0.8562, 0.4359, 0.733], ["O", 0.1849, 0.3384, 0.6334], ["Ti", 0.1626, 0.2133, 0.8879], ["O", 0.1706, 0.3063, 0.9645], ["O", 0.4983, 0.4958, 0.6366], ["O", 0.9423, 0.3432, 0.688], ["O", 0.3443, 0.6546, 0.6307], ["O", 0.8708, 0.5541, 0.9157], ["N", 0.0561, 0.9957, 0.7553], ["La", 0.3573, 0.4643, 0.9329], ["O", 0.7256, 0.5528, 0.8551], ["O", 0.186, 0.8478, 0.6339], ["Ti", 0.0234, 0.6506, 0.9426], ["O", 0.0454, 0.9386, 0.819], ["O", 0.7472, 0.83, 0.8696], ["O", 0.0948, 0.7708, 0.7716], ["O", 0.6367, 0.8279, 0.9608], ["Ti", 0.4444, 0.2291, 0.8896], ["La", 0.8228, 0.4235, 0.66], ["N", 0.494, 0.2148, 0.8479], ["O", 0.2995, 0.5111, 0.6817], ["O", 0.5409, 0.4855, 0.963], ["O", 0.6211, 0.355, 0.9054], ["O", 0.6687, 0.4929, 0.6857], ["O", 0.0056, 0.0476, 0.9075], ["O", 0.6549, 0.9812, 0.7549], ["O", 0.8231, 0.7444, 0.7736], ["O", 0.0107, 0.0138, 0.9597], ["O", 0.6289, 0.6007, 0.9136], ["La", 0.145, 0.8734, 0.7229], ["O", 0.1653, 0.6735, 0.7134], ["Ti", 0.4838, 0.0758, 0.8246], ["La", 0.7773, 0.8504, 0.9267], ["La", 0.4563, 0.1573, 0.7572], ["O", 0.2209, 0.0412, 0.685], ["O", 0.6583, 0.8428, 0.6349], ["O", 0.0255, 0.5173, 0.6338], ["O", 0.3366, 0.6403, 0.9608], ["La", 0.0252, 0.3264, 0.8151], ["La", 0.7452, 0.7274, 0.6635], ["O", 0.1987, 0.0502, 0.873], ["O", 0.5026, 0.9273, 0.8381], ["O", 0.8337, 0.6353, 0.6349]]}, "structure_after_r2scan": {"lattice_angstrom": [[9.567, 5.524, 0.0], [-9.567, 5.524, 0.0], [0.0, 0.0, 47.121]], "sites_fractional": [["Ga", 0.0028, 0.501, 0.5965], ["Ga", 0.1645, 0.8304, 0.5963], ["Ga", 0.9964, 0.9975, 0.5985], ["Ga", 0.1638, 0.3281, 0.5929], ["Ga", 0.3325, 0.6651, 0.5919], ["Ga", 0.3332, 0.17, 0.5934], ["Ga", 0.5047, 0.4997, 0.5951], ["Ga", 0.6677, 0.837, 0.5963], ["Ga", 0.4984, 0.9996, 0.5858], ["Ga", 0.662, 0.329, 0.5965], ["Ga", 0.8361, 0.6637, 0.5966], ["Ga", 0.8382, 0.1684, 0.5972], ["N", 0.1673, 0.6688, 0.5811], ["N", 0.3306, 0.9992, 0.5811], ["N", 0.1631, 0.1618, 0.5809], ["N", 0.3354, 0.4975, 0.581], ["N", 0.5002, 0.8327, 0.5804], ["N", 0.5008, 0.3336, 0.581], ["N", 0.6689, 0.6689, 0.5827], ["N", 0.8347, 0.0015, 0.5822], ["N", 0.6686, 0.1658, 0.5817], ["N", 0.8313, 0.4946, 0.5824], ["N", 0.0002, 0.8322, 0.5824], ["N", 0.0, 0.3344, 0.5815], ["Ga", 0.1655, 0.6669, 0.5402], ["Ga", 0.3301, 0.9994, 0.5393], ["Ga", 0.1648, 0.1651, 0.5402], ["Ga", 0.3338, 0.4986, 0.5399], ["Ga", 0.5009, 0.8314, 0.5389], ["Ga", 0.5007, 0.334, 0.5401], ["Ga", 0.6676, 0.6671, 0.5411], ["Ga", 0.8346, 0.0007, 0.5412], ["Ga", 0.6703, 0.1698, 0.5398], ["Ga", 0.8334, 0.4999, 0.5412], ["Ga", 0.9994, 0.8335, 0.5412], ["Ga", 0.9997, 0.3339, 0.5405], ["N", 0.0, 0.5, 0.5267], ["N", 0.1667, 0.8333, 0.5267], ["N", 0.0, 0.0, 0.5267], ["N", 0.1667, 0.3333, 0.5267], ["N", 0.3333, 0.6667, 0.5267], ["N", 0.3333, 0.1667, 0.5267], ["N", 0.5, 0.5, 0.5267], ["N", 0.6667, 0.8333, 0.5267], ["N", 0.5, 0.0, 0.5267], ["N", 0.6667, 0.3333, 0.5267], ["N", 0.8333, 0.6667, 0.5267], ["N", 0.8333, 0.1667, 0.5267], ["Ga", 0.0, 0.5, 0.4852], ["Ga", 0.1667, 0.8333, 0.4852], ["Ga", 0.0, 0.0, 0.4852], ["Ga", 0.1667, 0.3333, 0.4852], ["Ga", 0.3333, 0.6667, 0.4852], ["Ga", 0.3333, 0.1667, 0.4852], ["Ga", 0.5, 0.5, 0.4852], ["Ga", 0.6667, 0.8333, 0.4852], ["Ga", 0.5, 0.0, 0.4852], ["Ga", 0.6667, 0.3333, 0.4852], ["Ga", 0.8333, 0.6667, 0.4852], ["Ga", 0.8333, 0.1667, 0.4852], ["N", 0.1667, 0.6667, 0.4716], ["N", 0.3333, 1.0, 0.4716], ["N", 0.1667, 0.1667, 0.4716], ["N", 0.3333, 0.5, 0.4716], ["N", 0.5, 0.8333, 0.4716], ["N", 0.5, 0.3333, 0.4716], ["N", 0.6667, 0.6667, 0.4716], ["N", 0.8333, 1.0, 0.4716], ["N", 0.6667, 0.1667, 0.4716], ["N", 0.8333, 0.5, 0.4716], ["N", 0.0, 0.8333, 0.4716], ["N", 1.0, 0.3333, 0.4716], ["Ga", 0.1667, 0.6667, 0.4301], ["Ga", 0.3333, 1.0, 0.4301], ["Ga", 0.1667, 0.1667, 0.4301], ["Ga", 0.3333, 0.5, 0.4301], ["Ga", 0.5, 0.8333, 0.4301], ["Ga", 0.5, 0.3333, 0.4301], ["Ga", 0.6667, 0.6667, 0.4301], ["Ga", 0.8333, 1.0, 0.4301], ["Ga", 0.6667, 0.1667, 0.4301], ["Ga", 0.8333, 0.5, 0.4301], ["Ga", 0.0, 0.8333, 0.4301], ["Ga", 1.0, 0.3333, 0.4301], ["N", 0.0, 0.5, 0.4165], ["N", 0.1667, 0.8333, 0.4165], ["N", 0.0, 0.0, 0.4165], ["N", 0.1667, 0.3333, 0.4165], ["N", 0.3333, 0.6667, 0.4165], ["N", 0.3333, 0.1667, 0.4165], ["N", 0.5, 0.5, 0.4165], ["N", 0.6667, 0.8333, 0.4165], ["N", 0.5, 0.0, 0.4165], ["N", 0.6667, 0.3333, 0.4165], ["N", 0.8333, 0.6667, 0.4165], ["N", 0.8333, 0.1667, 0.4165], ["Ga", 0.0, 0.5, 0.375], ["Ga", 0.1667, 0.8333, 0.375], ["Ga", 0.0, 0.0, 0.375], ["Ga", 0.1667, 0.3333, 0.375], ["Ga", 0.3333, 0.6667, 0.375], ["Ga", 0.3333, 0.1667, 0.375], ["Ga", 0.5, 0.5, 0.375], ["Ga", 0.6667, 0.8333, 0.375], ["Ga", 0.5, 0.0, 0.375], ["Ga", 0.6667, 0.3333, 0.375], ["Ga", 0.8333, 0.6667, 0.375], ["Ga", 0.8333, 0.1667, 0.375], ["N", 0.1667, 0.6667, 0.3614], ["N", 0.3333, 1.0, 0.3614], ["N", 0.1667, 0.1667, 0.3614], ["N", 0.3333, 0.5, 0.3614], ["N", 0.5, 0.8333, 0.3614], ["N", 0.5, 0.3333, 0.3614], ["N", 0.6667, 0.6667, 0.3614], ["N", 0.8333, 1.0, 0.3614], ["N", 0.6667, 0.1667, 0.3614], ["N", 0.8333, 0.5, 0.3614], ["N", 0.0, 0.8333, 0.3614], ["N", 1.0, 0.3333, 0.3614], ["H", 0.3333, 1.0, 0.3397], ["H", 0.1667, 0.1667, 0.3397], ["H", 0.3333, 0.5, 0.3397], ["H", 0.5, 0.8333, 0.3397], ["H", 0.6667, 0.6667, 0.3397], ["H", 0.6667, 0.1667, 0.3397], ["H", 0.8333, 0.5, 0.3397], ["H", 0.0, 0.8333, 0.3397], ["H", 1.0, 0.3333, 0.3397], ["Ga", 0.0013, 0.5001, 0.0013], ["Ga", 0.1629, 0.8298, 0.0008], ["Ga", 0.9978, 0.9986, 0.9984], ["Ga", 0.1678, 0.3338, 0.0033], ["Ga", 0.3334, 0.6638, 0.9994], ["Ga", 0.3335, 0.1666, 0.0073], ["Ga", 0.5059, 0.5008, 0.0008], ["Ga", 0.6607, 0.8333, 0.9995], ["Ga", 0.5012, 0.0015, 1.0], ["Ga", 0.6721, 0.3381, 0.0001], ["Ga", 0.8337, 0.6681, 0.9989], ["Ga", 0.8363, 0.1666, 0.9984], ["N", 0.1684, 0.6664, 0.0142], ["N", 0.3312, 0.9979, 0.0139], ["N", 0.1648, 0.163, 0.0147], ["N", 0.3382, 0.4994, 0.0141], ["N", 0.4957, 0.8337, 0.0142], ["N", 0.5023, 0.332, 0.0145], ["N", 0.6692, 0.6695, 0.0134], ["N", 0.8324, 0.9998, 0.0129], ["N", 0.6708, 0.1691, 0.0128], ["N", 0.8358, 0.5042, 0.0142], ["N", 0.998, 0.8343, 0.0135], ["N", 0.999, 0.3326, 0.0142], ["Ga", 0.1673, 0.6665, 0.0551], ["Ga", 0.3331, 0.9977, 0.0558], ["Ga", 0.1644, 0.1653, 0.0561], ["Ga", 0.3347, 0.5011, 0.0552], ["Ga", 0.4994, 0.8331, 0.0549], ["Ga", 0.5021, 0.3349, 0.0561], ["Ga", 0.6681, 0.6681, 0.0547], ["Ga", 0.8329, 0.0, 0.0543], ["Ga", 0.668, 0.1671, 0.0544], ["Ga", 0.834, 0.5014, 0.0551], ["Ga", 0.9989, 0.8333, 0.0547], ["Ga", 0.9985, 0.3329, 0.0553], ["N", 0.0, 0.5, 0.0687], ["N", 0.1667, 0.8333, 0.0687], ["N", 0.0, 0.0, 0.0687], ["N", 0.1667, 0.3333, 0.0687], ["N", 0.3333, 0.6667, 0.0687], ["N", 0.3333, 0.1667, 0.0687], ["N", 0.5, 0.5, 0.0687], ["N", 0.6667, 0.8333, 0.0687], ["N", 0.5, 0.0, 0.0687], ["N", 0.6667, 0.3333, 0.0687], ["N", 0.8333, 0.6667, 0.0687], ["N", 0.8333, 0.1667, 0.0687], ["Ga", 0.0, 0.5, 0.1102], ["Ga", 0.1667, 0.8333, 0.1102], ["Ga", 0.0, 0.0, 0.1102], ["Ga", 0.1667, 0.3333, 0.1102], ["Ga", 0.3333, 0.6667, 0.1102], ["Ga", 0.3333, 0.1667, 0.1102], ["Ga", 0.5, 0.5, 0.1102], ["Ga", 0.6667, 0.8333, 0.1102], ["Ga", 0.5, 0.0, 0.1102], ["Ga", 0.6667, 0.3333, 0.1102], ["Ga", 0.8333, 0.6667, 0.1102], ["Ga", 0.8333, 0.1667, 0.1102], ["N", 0.1667, 0.6667, 0.1238], ["N", 0.3333, 1.0, 0.1238], ["N", 0.1667, 0.1667, 0.1238], ["N", 0.3333, 0.5, 0.1238], ["N", 0.5, 0.8333, 0.1238], ["N", 0.5, 0.3333, 0.1238], ["N", 0.6667, 0.6667, 0.1238], ["N", 0.8333, 1.0, 0.1238], ["N", 0.6667, 0.1667, 0.1238], ["N", 0.8333, 0.5, 0.1238], ["N", 0.0, 0.8333, 0.1238], ["N", 1.0, 0.3333, 0.1238], ["Ga", 0.1667, 0.6667, 0.1654], ["Ga", 0.3333, 1.0, 0.1654], ["Ga", 0.1667, 0.1667, 0.1654], ["Ga", 0.3333, 0.5, 0.1654], ["Ga", 0.5, 0.8333, 0.1654], ["Ga", 0.5, 0.3333, 0.1654], ["Ga", 0.6667, 0.6667, 0.1654], ["Ga", 0.8333, 1.0, 0.1654], ["Ga", 0.6667, 0.1667, 0.1654], ["Ga", 0.8333, 0.5, 0.1654], ["Ga", 0.0, 0.8333, 0.1654], ["Ga", 1.0, 0.3333, 0.1654], ["N", 0.0, 0.5, 0.1789], ["N", 0.1667, 0.8333, 0.1789], ["N", 0.0, 0.0, 0.1789], ["N", 0.1667, 0.3333, 0.1789], ["N", 0.3333, 0.6667, 0.1789], ["N", 0.3333, 0.1667, 0.1789], ["N", 0.5, 0.5, 0.1789], ["N", 0.6667, 0.8333, 0.1789], ["N", 0.5, 0.0, 0.1789], ["N", 0.6667, 0.3333, 0.1789], ["N", 0.8333, 0.6667, 0.1789], ["N", 0.8333, 0.1667, 0.1789], ["Ga", 0.0, 0.5, 0.2205], ["Ga", 0.1667, 0.8333, 0.2205], ["Ga", 0.0, 0.0, 0.2205], ["Ga", 0.1667, 0.3333, 0.2205], ["Ga", 0.3333, 0.6667, 0.2205], ["Ga", 0.3333, 0.1667, 0.2205], ["Ga", 0.5, 0.5, 0.2205], ["Ga", 0.6667, 0.8333, 0.2205], ["Ga", 0.5, 0.0, 0.2205], ["Ga", 0.6667, 0.3333, 0.2205], ["Ga", 0.8333, 0.6667, 0.2205], ["Ga", 0.8333, 0.1667, 0.2205], ["N", 0.1667, 0.6667, 0.2341], ["N", 0.3333, 1.0, 0.2341], ["N", 0.1667, 0.1667, 0.2341], ["N", 0.3333, 0.5, 0.2341], ["N", 0.5, 0.8333, 0.2341], ["N", 0.5, 0.3333, 0.2341], ["N", 0.6667, 0.6667, 0.2341], ["N", 0.8333, 1.0, 0.2341], ["N", 0.6667, 0.1667, 0.2341], ["N", 0.8333, 0.5, 0.2341], ["N", 0.0, 0.8333, 0.2341], ["N", 1.0, 0.3333, 0.2341], ["H", 0.3333, 1.0, 0.2557], ["H", 0.1667, 0.1667, 0.2557], ["H", 0.3333, 0.5, 0.2557], ["H", 0.5, 0.8333, 0.2557], ["H", 0.6667, 0.6667, 0.2557], ["H", 0.6667, 0.1667, 0.2557], ["H", 0.8333, 0.5, 0.2557], ["H", 0.0, 0.8333, 0.2557], ["H", 1.0, 0.3333, 0.2557], ["Ti", 0.3308, 0.4939, 0.6444], ["La", 0.1363, 0.5333, 0.8832], ["O", 0.015, 0.7199, 0.8655], ["O", 0.4913, 0.021, 0.962], ["O", 0.8603, 0.2781, 0.773], ["O", 0.8376, 0.1813, 0.6356], ["La", 0.0074, 0.2089, 0.6707], ["O", 0.3077, 0.0722, 0.8019], ["O", 0.1445, 0.7041, 0.9153], ["N", 0.088, 0.3258, 0.9122], ["La", 0.6624, 0.4305, 0.8144], ["O", 0.6325, 0.2983, 0.6346], ["N", 0.0049, 0.9981, 0.6386], ["La", 0.4389, 0.8253, 0.73], ["O", 0.6341, 0.9838, 0.9094], ["Ti", 0.6737, 0.5053, 0.9367], ["O", 0.6135, 0.2186, 0.6897], ["O", 0.7651, 0.0325, 0.6921], ["O", 0.3376, 0.3633, 0.8761], ["La", 0.0624, 0.5276, 0.7486], ["Ti", 0.1706, 0.0095, 0.6485], ["O", 0.8812, 0.4246, 0.8578], ["Ti", 0.0186, 0.8919, 0.7821], ["La", 0.948, 0.8939, 0.858], ["La", 0.4705, 0.2979, 0.6723], ["N", 0.2744, 0.214, 0.9205], ["O", 0.9997, 0.2094, 0.7273], ["La", 0.7824, 0.2345, 0.7219], ["O", 0.7882, 0.1008, 0.8198], ["O", 0.3737, 0.6421, 0.8984], ["O", 0.3714, 0.9949, 0.7342], ["O", 0.8547, 0.1732, 0.9584], ["O", 0.4292, 0.8493, 0.6811], ["Ti", 0.8597, 0.561, 0.8738], ["N", 0.5916, 0.1913, 0.7978], ["O", 0.3069, 0.6651, 0.7688], ["O", 0.5932, 0.4387, 0.7692], ["O", 0.8403, 0.6632, 0.9588], ["La", 0.2577, 0.2332, 0.8282], ["O", 0.4055, 0.0632, 0.9061], ["O", 0.8876, 0.8119, 0.706], ["O", 0.4708, 0.4745, 0.8186], ["O", 0.1423, 0.8178, 0.9621], ["La", 0.1633, 0.9844, 0.924], ["La", 0.2074, 0.6788, 0.6667], ["O", 0.0209, 0.5429, 0.7957], ["La", 0.6498, 0.1859, 0.9316], ["O", 0.1631, 0.3234, 0.7867], ["La", 0.6511, 0.0021, 0.8602], ["La", 0.7327, 0.5919, 0.733], ["O", 0.0038, 0.5102, 0.9623], ["O", 0.5857, 0.7135, 0.7376], ["O", 0.3256, 0.1598, 0.6322], ["Ti", 0.7129, 0.1267, 0.7875], ["Ti", 0.0194, 0.194, 0.9418], ["O", 0.2121, 0.5641, 0.8385], ["La", 0.5162, 0.5917, 0.8641], ["La", 0.3919, 0.8227, 0.9308], ["N", 0.3201, 0.3159, 0.7409], ["La", 0.6146, 0.0283, 0.6583], ["O", 0.0742, 0.2401, 0.8534], ["La", 0.8188, 0.9374, 0.7365], ["La", 0.2267, 0.737, 0.8084], ["O", 0.6859, 0.363, 0.9619], ["La", 0.4212, 0.5231, 0.7709], ["Ti", 0.1373, 0.2242, 0.752], ["O", 0.8533, 0.4771, 0.7283], ["O", 0.1751, 0.3343, 0.6321], ["Ti", 0.1408, 0.2188, 0.8884], ["O", 0.1624, 0.3122, 0.9653], ["O", 0.4908, 0.4876, 0.635], ["O", 0.9475, 0.3634, 0.6873], ["O", 0.3409, 0.6539, 0.6305], ["O", 0.8564, 0.5486, 0.9141], ["N", 0.0766, 0.0294, 0.7545], ["La", 0.3483, 0.4649, 0.9331], ["O", 0.7339, 0.5897, 0.8543], ["O", 0.1865, 0.8541, 0.6358], ["Ti", 0.0071, 0.6453, 0.9427], ["O", 0.0318, 0.9735, 0.817], ["O", 0.7077, 0.8384, 0.8674], ["O", 0.1028, 0.794, 0.7701], ["O", 0.6296, 0.8305, 0.9619], ["Ti", 0.4128, 0.2227, 0.8912], ["La", 0.8235, 0.4481, 0.6626], ["N", 0.4756, 0.2301, 0.85], ["O", 0.2887, 0.4951, 0.6794], ["O", 0.5326, 0.4882, 0.9627], ["O", 0.5805, 0.3491, 0.9101], ["O", 0.6592, 0.5183, 0.6855], ["O", 0.9791, 0.0478, 0.9064], ["O", 0.6563, 0.0141, 0.7555], ["O", 0.8385, 0.7836, 0.7714], ["O", 0.0015, 0.0142, 0.9595], ["O", 0.6275, 0.612, 0.9136], ["La", 0.1393, 0.8948, 0.7209], ["O", 0.1772, 0.7022, 0.7147], ["Ti", 0.4494, 0.0916, 0.8246], ["La", 0.7522, 0.8622, 0.9247], ["La", 0.4283, 0.1879, 0.7581], ["O", 0.2178, 0.0721, 0.6843], ["O", 0.6537, 0.8533, 0.6342], ["O", 0.0235, 0.5275, 0.6343], ["O", 0.328, 0.6409, 0.9613], ["La", 0.9998, 0.351, 0.8184], ["La", 0.7528, 0.7551, 0.6632], ["O", 0.1801, 0.0706, 0.8718], ["O", 0.4437, 0.9247, 0.8353], ["O", 0.8333, 0.6501, 0.635]]}, "definitions": "The barrier for holes is the channel's valence edge less the insulator's, and that for electrons is the insulator's conduction edge less the channel's. By our own rule, the glass's valence edge passes over one filled level for every 20 anions, which in oxides usually puts it 0.2 to 0.7 eV under the highest, and with nitrogen can put it further. Its conduction edge passes over up to as many empty levels that are spread over fewer than ten atoms.", "run_times": ["r²SCAN and HSE06 on the channel's crystal (4 atoms): 11 s on 16 vCPUs (Intel Xeon).", "melt, quench and vibrations of the glass with PET-MAD, 6 runs (95 atoms): 1,873 to 1,937 s each on 4 vCPUs (AMD EPYC).", "r²SCAN relaxation of the glass in the DFT code, 6 runs (95 atoms): 375 to 842 s each on 16 vCPUs (Intel Xeon).", "levels of the glass in the DFT code, once with HSE06 and twice with dielectric-dependent PBE0, 6 runs (95 atoms): 301 to 638 s each on 16 vCPUs (AMD EPYC, Intel Xeon).", "melt and quench of the insulator on the channel with PET-MAD, 10 runs (277 atoms): 719 to 3,154 s each on 16 vCPUs (AMD EPYC, Intel Xeon).", "r²SCAN relaxation of the stack in the DFT code, 10 runs (367 atoms): 475 to 1,443 s each on 16 vCPUs (AMD EPYC, Intel Xeon)."]}